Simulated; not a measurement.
{"formula": "Y3IrO6", "space_group": "R-3", "property": "Seebeck coefficient against doping and temperature", "of": {"carriers": "electrons"}, "method": {"name": "Boltzmann equation at a constant relaxation time, on r²SCAN's bands with spin–orbit coupling", "program": "The DFT code and BoltzTraP2 26.3.1", "known_error": "In our only tests with gaps over 1 eV in r²SCAN, on three oxides and TiCoSb, whose gaps reach 2.2 eV, it fell short of all 14 measured coefficients, typically by a third."}, "notes": ["BoltzTraP2 interpolated the bands from 52 k-points that symmetry leaves distinct, and misses further points near the edges by about 1 meV.", "Each mass is that of one parabolic band with as many electrons and the same conductivity or Seebeck coefficient.", "The values without an axis are for grains of all orientations side by side.", "While one sign of carrier conducts, the coefficient depends on how the relaxation time changes with energy, and not on its length. The second set of values has scattering in proportion to the density of states, which in doped crystals missed measurements by more, nearly always falling short, and sometimes had the wrong sign.", "Doping only moves the Fermi level in the static crystal's bands, which is crude at 10²¹ per cm³. Phonon drag and polarons are left out, and whether the crystal can be so doped or so heated isn't calculated.", "The remaining notes are on the crystal's structure and ground state.", "In our tests on compounds of Rh, Ir, Pd, Pt or Au with oxygen or a halogen, the gap in r²SCAN was typically 30 to 50% narrower than HSE06's, which may itself be too wide.", "With spin–orbit coupling a gap in r²SCAN is usually too narrow, so it needn't be nearer the real one than the gap without."], "caution": "Some of these results are doubtful; see the notes after them.", "structure": {"cell": {"a": 9.669, "c": 9.996}, "sites": [["Y", "18f", 0.0464, 0.267, 0.1865], ["Ir", "3a", 0, 0, 0], ["Ir", "3b", 0, 0, 0.5], ["O", "18f", 0.0305, 0.197, 0.8939], ["O", "18f", 0.0366, 0.2094, 0.4017]], "relaxed_in": "r²SCAN", "starting_structure": "a calculated one from the Alexandria database"}, "values": {"net_doping_per_cm3": [1e+18, 1e+19, 1e+20, 1e+21], "seebeck_coefficient_microvolt_per_K": {"300 K": [-767, -568, -370, -170], "600 K": [-808, -610, -411, -211], "900 K": [-829, -631, -432, -232]}, "seebeck_coefficient_with_scattering_by_density_of_states_microvolt_per_K": {"300 K": [-743, -544, -348, -161], "600 K": [-810, -612, -414, -217], "900 K": [-835, -638, -439, -240]}, "seebeck_coefficient_by_axis_microvolt_per_K": {"a": {"300 K": [-764, -565, -367, -166], "600 K": [-806, -608, -409, -208], "900 K": [-828, -630, -431, -231]}, "c": {"300 K": [-779, -580, -382, -184], "600 K": [-817, -618, -420, -219], "900 K": [-833, -635, -436, -235]}}, "conductivity_over_relaxation_time_1e18_per_ohm_m_s": {"300 K": [0.0045, 0.045, 0.45, 4.0], "600 K": [0.0029, 0.029, 0.29, 2.7], "900 K": [0.0022, 0.022, 0.22, 2.0]}, "conductivity_over_relaxation_time_by_axis_1e18_per_ohm_m_s": {"a": {"300 K": [0.0054, 0.054, 0.53, 4.7], "600 K": [0.0034, 0.034, 0.34, 3.1], "900 K": [0.0025, 0.025, 0.25, 2.3]}, "c": {"300 K": [0.0029, 0.029, 0.29, 2.6], "600 K": [0.002, 0.02, 0.2, 1.9], "900 K": [0.0015, 0.015, 0.15, 1.5]}}, "fermi_level_above_the_conduction_band_bottom_eV": {"300 K": [-0.18, -0.12, -0.06, 0.0], "600 K": [-0.41, -0.29, -0.17, -0.04], "900 K": [-0.65, -0.47, -0.29, -0.1]}, "conductivity_mass_in_electron_masses": {"300 K": [6.2, 6.2, 6.3, 7.0], "600 K": [9.6, 9.6, 9.7, 10], "900 K": [13, 13, 13, 14]}, "seebeck_mass_in_electron_masses": {"300 K": [8.3, 8.3, 8.2, 7.4], "600 K": [5.7, 5.7, 5.7, 5.3], "900 K": [4.5, 4.5, 4.5, 4.2]}, "highest_power_factor_over_relaxation_time_1e10_W_per_m_K2_s": {"300 K": 12, "600 K": 12, "900 K": 11}, "doping_at_that_power_factor_per_cm3": {"300 K": 8e+20, "600 K": 1e+21, "900 K": 1e+21}, "seebeck_coefficient_at_that_power_factor_microvolt_per_K": {"300 K": -194, "600 K": -211, "900 K": -232}, "gap_of_these_bands_eV": 2.25}, "ground_state": {"method": "r²SCAN", "program": "dft", "energy_above_hull_meV_per_atom": 78, "magnetic_order": "none"}, "notes_on_the_results": {"notes": ["The electrons are so heavy that they may hop rather than move in bands, which the calculation assumes.", "The bands have a gap of 2.25 eV, against a gap of 2.46 eV without spin–orbit coupling.", "Within 0.3 eV of their bottom, the conduction bands have minima at the zone-boundary point k = (0.5, 0.5, 0) (3 valleys), at Γ (one valley, 0.07 eV higher) and at the zone-boundary point k = (0.5, 0, 0.5) (one valley, 0.27 eV higher). Here k is in the reciprocal axes of the conventional cell. Valleys with a barrier of under 15 meV between them count as one.", "The highest power factor is sought among the dopings of 10¹⁷ to 10²¹ per cm³ that give the coefficient the carriers' own sign, and leave the Fermi level within 0.5 eV of the gap. At 600 and 900 K it is still rising at one of those limits."]}, "run_times": {"this_property": ["r²SCAN+SOC single point with band energies, 2 runs (20 atoms, 54 k-points): 39 s (bands at 32 k-points) and 1.8 min (bands at 52 k-points) on 4 vCPUs.", "BoltzTraP2, band interpolation and Boltzmann transport (20 atoms, 10 bands, 52 irreducible k-points): 4 s on 4 vCPUs (AMD EPYC).", "BoltzTraP2, band interpolation and search for valleys (20 atoms, 10 bands, 52 irreducible k-points): 3 s on 4 vCPUs (AMD EPYC).", "Together these used 10 vCPU-minutes."]}}